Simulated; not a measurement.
{"series": "Permittivity and gap: perovskite BaZrO₃ with 1 M for Zr and 1 O vacancy in 8 formula units, in the lowest arrangement found, stress-free", "what_changes": "M", "about": "These values are gathered from the members' own records, and the series may have further members that aren't given here. A pair of members is compared in the methods that have both. The methods disagree on it if two put it in opposite orders, each by more than any stated margin, and it's otherwise too close to tell if one is within that margin. Signs are counted likewise. A percentage is null where the mean size is within the margin. Agreement between methods doesn't show that they're right.", "quantities": [{"quantity": "1000 over the mean static permittivity", "methods_and_checks": ["DFT in VASP at 0 K, in small ordered cells, from structures that the learned potential PET-MAD proposed. Each functional has its own relaxations. A ferroelectric cell's permittivity is that of one frozen domain. So a dopant or strain that makes it more polar can lower it here, and yet raise it at room temperature, by bringing the Curie point nearer. No such permittivity has a check against measurements. Of the checks against measurements that bear on such cells, r²SCAN+rVV10 passed 2 and missed 1, as the members' records say. It missed the check of changes with doping and alloying. A doped cell is one arrangement in one shape of cell, either of which can decide the sign of a change."], "members": [{"member": "Ba", "note": "By formal charges, its ions' shifts give a polarisation in µC/cm² of 19.2 in r²SCAN+rVV10, 20.2 in PBEsol and 20 in the LDA. Its own record lists a doubt.", "r²SCAN+rVV10": 20.9, "PBEsol": 23.6, "LDA": 26.7}, {"member": "Ca", "note": "By formal charges, its ions' shifts give a polarisation in µC/cm² of 1.8 in r²SCAN+rVV10, 1.9 in PBEsol and 2.1 in the LDA. Its own record lists a doubt.", "r²SCAN+rVV10": 23.9, "PBEsol": 22.3, "LDA": 25.6}, {"member": "Mg", "note": "By formal charges, its ions' shifts give a polarisation in µC/cm² of 4.4 in r²SCAN+rVV10, 5.1 in PBEsol and 5.1 in the LDA. Its own record lists a doubt.", "r²SCAN+rVV10": 25.3, "PBEsol": 22.2, "LDA": 24.9}, {"member": "Zn", "note": "By formal charges, its ions' shifts give a polarisation in µC/cm² of 5 in r²SCAN+rVV10, 5.7 in PBEsol and 5.5 in the LDA. Its own record lists a doubt.", "r²SCAN+rVV10": 23.9, "PBEsol": 22.1, "LDA": 24.9}], "agreement": {"margin": 0.4, "all methods": {"on_each_member's_sign": {"agree": 4, "disagree": 0}, "on_each_pair's_order": {"agree": 0, "disagree": 4, "too_close_to_tell": 2}}, "PBEsol against r²SCAN+rVV10": {"on_each_member's_sign": {"agree": 4, "disagree": 0}, "on_each_pair's_order": {"agree": 0, "disagree": 3, "too_close_to_tell": 3}, "mean_difference": -0.95, "mean_absolute_difference_as_percent_of_the_mean_size": 9.8, "mean_absolute_difference_in_changes_between_members_as_percent_of_their_mean_size": 133.3}, "LDA against r²SCAN+rVV10": {"on_each_member's_sign": {"agree": 4, "disagree": 0}, "on_each_pair's_order": {"agree": 0, "disagree": 4, "too_close_to_tell": 2}, "mean_difference": 2.03, "mean_absolute_difference_as_percent_of_the_mean_size": 9.5, "mean_absolute_difference_in_changes_between_members_as_percent_of_their_mean_size": 146.2}}}, {"quantity": "the permittivity between fields of ±1 MV/cm along the most polarisable axis", "methods_and_checks": ["DFT in VASP at 0 K, in small ordered cells, from structures that the learned potential PET-MAD proposed. Each functional has its own relaxations. For such cells it has no check against measurements. A doped cell is one arrangement in one shape of cell, either of which can decide the sign of a change."], "members": [{"member": "Ba", "note": "The field switches it in r²SCAN+rVV10. Its own record lists a doubt.", "r²SCAN+rVV10": 75.3, "PBEsol": 48.4, "LDA": 42.9}, {"member": "Ca", "note": "Its own record lists a doubt.", "r²SCAN+rVV10": 44.1, "PBEsol": 50.0, "LDA": 42.6}, {"member": "Mg", "note": "Its own record lists a doubt.", "r²SCAN+rVV10": 42.9, "PBEsol": 51.3, "LDA": 45.7}, {"member": "Zn", "note": "Its own record lists a doubt.", "r²SCAN+rVV10": 41.7, "PBEsol": 49.4, "LDA": 43.3}], "agreement": {"margin": 1.3, "all methods": {"on_each_member's_sign": {"agree": 4, "disagree": 0}, "on_each_pair's_order": {"agree": 0, "disagree": 2, "too_close_to_tell": 4}}, "PBEsol against r²SCAN+rVV10": {"on_each_member's_sign": {"agree": 4, "disagree": 0}, "on_each_pair's_order": {"agree": 0, "disagree": 2, "too_close_to_tell": 4}, "mean_difference": -1.23, "mean_absolute_difference_as_percent_of_the_mean_size": 24.0, "mean_absolute_difference_in_changes_between_members_as_percent_of_their_mean_size": 105.6}, "LDA against r²SCAN+rVV10": {"on_each_member's_sign": {"agree": 4, "disagree": 0}, "on_each_pair's_order": {"agree": 0, "disagree": 1, "too_close_to_tell": 5}, "mean_difference": -7.38, "mean_absolute_difference_as_percent_of_the_mean_size": 18.8, "mean_absolute_difference_in_changes_between_members_as_percent_of_their_mean_size": 106.6}}}, {"quantity": "the gap, in eV", "methods_and_checks": ["DFT in VASP at 0 K, in small ordered cells, from structures that the learned potential PET-MAD proposed. Each functional has its own relaxations, but for the hybrids and any G₀W₀, which are on the r²SCAN+rVV10 structures. Of the checks against measurements that bear on such cells, HSE06 passed 1 and missed none, as the members' records say. A doped cell is one arrangement in one shape of cell, either of which can decide the sign of a change."], "members": [{"member": "Ba", "note": "Its own record lists a doubt.", "r²SCAN+rVV10": 3.48, "PBEsol": 2.96, "LDA": 2.93, "HSE06": 4.53, "dielectric-dependent hybrid": 4.88}, {"member": "Ca", "note": "Its own record lists a doubt.", "r²SCAN+rVV10": 2.98, "PBEsol": 2.77, "LDA": 2.71, "HSE06": 4.15, "dielectric-dependent hybrid": 4.54}, {"member": "Mg", "note": "Its own record lists a doubt.", "r²SCAN+rVV10": 3.17, "PBEsol": 2.91, "LDA": 2.94, "HSE06": 4.25, "dielectric-dependent hybrid": 4.64}, {"member": "Zn", "note": "Its own record lists a doubt.", "r²SCAN+rVV10": 2.59, "PBEsol": 2.33, "LDA": 2.29, "HSE06": 3.75, "dielectric-dependent hybrid": 4.1}], "agreement": {"margin": 0.02, "all methods": {"on_each_member's_sign": {"agree": 4, "disagree": 0}, "on_each_pair's_order": {"agree": 5, "disagree": 0, "too_close_to_tell": 1}}, "PBEsol against r²SCAN+rVV10": {"on_each_member's_sign": {"agree": 4, "disagree": 0}, "on_each_pair's_order": {"agree": 6, "disagree": 0}, "mean_difference": -0.312, "mean_absolute_difference_as_percent_of_the_mean_size": 10.2, "mean_absolute_difference_in_changes_between_members_as_percent_of_their_mean_size": 32.5}, "LDA against r²SCAN+rVV10": {"on_each_member's_sign": {"agree": 4, "disagree": 0}, "on_each_pair's_order": {"agree": 5, "disagree": 0, "too_close_to_tell": 1}, "mean_difference": -0.337, "mean_absolute_difference_as_percent_of_the_mean_size": 11.0, "mean_absolute_difference_in_changes_between_members_as_percent_of_their_mean_size": 34.6}, "HSE06 against r²SCAN+rVV10": {"on_each_member's_sign": {"agree": 4, "disagree": 0}, "on_each_pair's_order": {"agree": 6, "disagree": 0}, "mean_difference": 1.12, "mean_absolute_difference_as_percent_of_the_mean_size": 36.5, "mean_absolute_difference_in_changes_between_members_as_percent_of_their_mean_size": 15.4}, "dielectric-dependent hybrid against r²SCAN+rVV10": {"on_each_member's_sign": {"agree": 4, "disagree": 0}, "on_each_pair's_order": {"agree": 6, "disagree": 0}, "mean_difference": 1.48, "mean_absolute_difference_as_percent_of_the_mean_size": 48.6, "mean_absolute_difference_in_changes_between_members_as_percent_of_their_mean_size": 18.2}}}]}